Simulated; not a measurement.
{"formula": "NaY2OsO6", "space_group": "P2_1/c", "property": "dielectric response", "method": {"name": "PBEsol+U (U = 2.5 eV on Os) perturbation theory, at 0 K, in its magnetic order", "program": "dft", "known_error": "In our tests of PBEsol on magnetic insulators, nearly all with a U, the electronic permittivity was typically 17% above the measured one (17 crystals, whose mean errors ran from 5 to 40%), and the static one typically 15% off, mostly too high, and at worst by about 43% (19, many measured at room temperature), but no tested crystal had a moment on a 4d or 5d metal."}, "notes": ["The indices and the reflectance, at normal incidence, hold well below the gap and above the vibrations, and the polarisability is by Clausius and Mossotti's relation. A single permittivity is a mean over directions, and the single index and the reflectance follow from the mean electronic permittivity. The principal indices are listed lowest first, and the birefringence is their spread.", "Tensors have x along a and y in the plane of a and b, and a Born tensor is that of the atom at its site's listed position, with a row for each direction of the field. An element's sites are numbered in the structure's order.", "The listed frequencies are harmonic, at Γ and transverse, with each degenerate set given once. Stability away from Γ wasn't calculated.", "The values leave out spin–orbit coupling.", "The remaining notes are on the crystal's structure and ground state.", "With spin–orbit coupling a gap in r²SCAN is usually too narrow, so it needn't be nearer the real one than the gap without.", "The magnetic orders were compared without spin–orbit coupling, which is strong on Os, and can change which is lowest.", "r²SCAN can choose the wrong magnetic order, or give one to a crystal that really has none."], "caution": "The crystal's structure or ground state is in some doubt; see the notes after the results.", "structure": {"cell": {"a": 5.386, "b": 5.781, "c": 9.412, "beta": 123.14}, "sites": [["Na", "2a", 0, 0, 0], ["Y", "4e", 0.2159, 0.0712, 0.7414], ["Os", "2d", 0.5, 0, 0.5], ["O", "4e", 0.1468, 0.1736, 0.4448], ["O", "4e", 0.2523, 0.7179, 0.4146], ["O", "4e", 0.4128, 0.0705, 0.2723]], "relaxed_in": "r²SCAN", "starting_structure": "a calculated one from the Open Quantum Materials Database"}, "values": {"static_permittivity": 20.5, "electronic_permittivity": 5.12, "ionic_permittivity": 15.3, "refractive_index": 2.26, "principal_refractive_indices": [2.216, 2.268, 2.304], "birefringence": 0.088, "reflectance_below_the_gap": 0.15, "electronic_polarisability_Å3_per_formula_unit": 16.8, "static_permittivity_tensor": [[19.8, 0, -5.2], [0, 17.0, 0], [-5.2, 0, 24.5]], "electronic_permittivity_tensor": [[5.13, 0, 0.2], [0, 5.15, 0], [0.2, 0, 5.09]], "born_charges_e": [{"site": "Na", "mean": 1.19, "tensor": [[1.14, 0.1, -0.12], [-0.09, 1.25, 0.03], [0.14, 0.07, 1.17]]}, {"site": "Y", "mean": 3.92, "tensor": [[4.09, 0.14, 0.36], [0.27, 4.13, 0.13], [-0.11, 0.64, 3.53]]}, {"site": "Os", "mean": 5.08, "tensor": [[5.38, 0.25, -0.13], [0.62, 4.8, -0.06], [0.56, 0.35, 5.05]]}, {"site": "O1", "mean": -2.28, "tensor": [[-2.95, 0.28, -0.4], [0.31, -1.9, 0.3], [-0.46, 0.1, -2.0]]}, {"site": "O2", "mean": -2.4, "tensor": [[-1.95, -0.36, -0.59], [-0.3, -3.25, -1.0], [-0.51, -1.01, -2.01]]}, {"site": "O3", "mean": -2.37, "tensor": [[-2.45, 0.38, 0.76], [0.41, -2.02, 0.63], [0.72, 0.56, -2.63]]}], "infrared_active_frequencies_cm-1": [64, 92, 116, 131, 134, 167, 168, 183, 186, 199, 205, 227, 266, 282, 283, 307, 307, 312, 317, 318, 350, 376, 384, 410, 440, 454, 513, 537, 538, 557, 593, 605, 630], "permittivity_that_each_adds": [0.56, 3.65, 0.24, 0.06, 2.46, 0.06, 0.32, 0.26, 1.14, 0.26, 0.55, 0.09, 0.38, 0.24, 0.02, 0.02, 0.66, 0.4, 0.19, 0.02, 0.18, 0.01, 0.48, 0.91, 0.24, 0.48, 0.08, 0.51, 0.4, 0.11, 0.1, 0.24, 0.01], "other_optical_frequencies_cm-1": [89, 94, 139, 141, 160, 207, 227, 245, 254, 274, 294, 306, 370, 401, 426, 436, 449, 511, 572, 598, 603, 626, 704, 709], "highest_polar_longitudinal_frequency_cm-1": 700}, "ground_state": {"method": "r²SCAN", "program": "dft", "energy_above_hull_meV_per_atom": 14, "magnetic_order": "antiferromagnetic"}, "notes_on_the_results": {"notes": ["Perturbation theory here doesn't take r²SCAN with spin, so the crystal was relaxed again in PBEsol+U, with a U of 2.5 eV on Os. These results are for that crystal, and the structure that is given is the one from which it began. The new cell is 0.8% smaller, and its gap on the k-mesh is 1.53 eV.", "Of the 15.3 that the ions add to the mean permittivity, 3.65 comes from the vibration at 92 cm⁻¹ (kinetic energy 51% Os, 30% O and 16% Y) and 2.46 from that at 134 cm⁻¹ (51% Y, 30% Os and 17% O). The lowest vibration that adds 0.1 or more is at 64 cm⁻¹ (44% Os, 28% Y and 27% O), and adds 0.56. The polar vibrations' mean frequency, weighted by what each adds and taken over inverse squares, is 135 cm⁻¹.", "The lowest optical vibration's kinetic energy is 44% Os, 28% Y and 27% O, and the highest one's 100% O.", "The structure's symmetry forbids piezoelectricity.", "The remaining notes are on the crystal's structure and ground state.", "Without a U, the gap in r²SCAN of a compound with moments on an open d shell can be several times too narrow."]}, "run_times": {"this_property": ["PBEsol+U single point (20 atoms, 36 k-points, spin-polarised): 33 s on 4 vCPUs (Intel Xeon).", "PBEsol+U single point (20 atoms, 160 k-points, spin-polarised): 40 s on 16 vCPUs (AMD EPYC).", "PBEsol+U relaxation (20 atoms, 36 k-points, spin-polarised, 7 steps): 60 s on 16 vCPUs (AMD EPYC).", "PBEsol+U single point with band energies, 2 runs (20 atoms, 160 k-points, spin-polarised): 50 s (bands at 75 k-points) and 79 s (bands at 159 k-points) on 16 vCPUs (Intel Xeon).", "PBEsol+U DFPT Γ-point phonons, permittivity and Born charges with their ground state (20 atoms, 75 k-points, 144-point k-mesh for the field's response in a reduced basis, spin-polarised): 50 min on 16 vCPUs (AMD EPYC).", "Together these used 14 vCPU-hours."]}}